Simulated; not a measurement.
{"fragment": "Ta(CH3O)2N", "formula": "TaC2H6NO2", "face": "ε-TaN(10-11)", "about": "Part of a network of reactions for the thermal atomic layer deposition of TaN on itself. The slab was cut from the crystal at rev-vdW-DF2's lattice (a = 5.210, c = 2.913 Å), and is 9.2 Å thick, with its lowest 58% of atoms held and N outermost. In rev-vdW-DF2 it had the lowest surface energy of 12 endings with the film's own formula, of 4 low-index faces that aren't polar, each in its smallest cell. In rev-vdW-DF2's tests of this slab with Cl, CO and an adatom, a finer k-mesh than the energies' moved an energy of adsorption by up to 0.02 eV (0.7%), a wider cell (where the site was the same) by 0.006 eV (0.3%), and more held layers by 0.03 eV (1.1%), where the percentages are of those energies' mean size. Vibrations are taken on a rigid slab, so by the reduced mass the stretch of a bond to one of its N, other than H's, can be a quarter or more too low. The film is taken to be this form of the crystal, though it may grow in another, or be amorphous.", "method": "Plane-wave PAW DFT. rev-vdW-DF2 made the structures and vibrations, from starts that learned potentials proposed, and r²SCAN+rVV10, optB88-vdW and RPBE are single points on those structures. optB88-vdW is close kin to rev-vdW-DF2, so their agreement shows little, and RPBE has no dispersion, so it binds large fragments too weakly. A star marks what is adsorbed. Each fragment is alone in its cell on a clean face, where a film that grows is crowded and rough. Energies are electronic, with no zero-point energy unless they say so. The slab is Ta48N48, with its lowest 56 atoms held, in a cell of 1.12 nm² by 27.5 Å, with a dipole correction. Its k-mesh is 2×2 shifted for structures and 3×3 shifted for energies, which are extrapolated from a Gaussian smearing of 0.2 eV. Each energy had a search for lower electronic states. rev-vdW-DF2's also tested for a magnet, and the other methods have spin only where it found one. Free molecules and solids were relaxed in rev-vdW-DF2 too, in cells and meshes of their own, and each method has one cutoff for them and the slab. Atoms count as bonded within 1.22 times the sum of their covalent radii plus 0.1 Å, and hollows of different stacking aren't told apart. Wavenumbers are with the slab held still, so by the reduced mass the stretch of a bond to one of its atoms is too low, by up to about half where that atom is much the lighter.", "search": "The learned potential PET-MAD relaxed 112 starts, which were made by docking it at random sites. It then tried 96 changes to the lowest. Another learned potential relaxed 144 more starts. DFT relaxed 5 of the proposed structures.", "known_errors": ["Against 9 binding energies of H, O and small molecules on Ru, Rh and Ir, derived from measurements, the mean absolute error was 0.33 eV (29% of the mean size) in rev-vdW-DF2, 0.49 (43%) in r²SCAN+rVV10, 0.33 (29%) in optB88-vdW and 0.29 (25%) in RPBE. In rev-vdW-DF2, all of them were too strong. RPBE's error is mostly that of NH₃ and two alkanes, which it binds too weakly or not at all. In rev-vdW-DF2, 7 differences between them of over 0.2 eV (0.61 on average) were 25% off, and 100% had the right sign. So rev-vdW-DF2 missed our pass mark (0.2 eV and 25%, with differences under 50% off and 85% right in sign). Trends between faces are barely tested. No measured case had a halogen, a precursor or a large ligand, or was on Mo or a compound.", "In all 26 whole reactions that were checked against tabulated enthalpies (of metal halides, carbonyls and RuO₄), all four methods put the way from the gaseous precursor to the film too far uphill, by a mean 1.6 to 1.9 eV a molecule (47% to 57% of the mean size). Their spread doesn't show this error, and how it's shared among the steps is unknown.", "A random 75 early fragments were searched again, about three times as hard and from another seed. In rev-vdW-DF2 that found a state over 0.1 eV lower (3% of a mean formation energy) in 6 of them, by at most 0.8 eV. The larger ones among them had had about 50 to 65 starts on PET-MAD, where later ones have 112."], "formation_energy_eV": {"reaction": "Ta(solid) + 2 CH4(g) + 2 H2O(g) + NH3(g) → Ta(CH3O)2N* + 4.5 H2(g)", "rev-vdW-DF2": -2.96, "r²SCAN+rVV10": -3.06, "optB88-vdW": -3.4, "RPBE": -1.23, "range": "2.17 eV, 82% of their mean size (0.44 eV without RPBE)", "signs": "agree"}, "in_rev-vdW-DF2": {"bonded": "Ta to 1 N and 4 Ta; O to 1 Ta; N to 2 Ta", "bonds_to_the_slab_Å": {"Ta1–N(s)": [2.24], "Ta1–Ta(s)": [2.74, 3.02, 3.19, 3.27], "O11–Ta(s)": [2.12], "N12–Ta(s)": [2.04, 2.28]}, "own_bonds_Å": {"Ta1–O6": 1.89, "C2–O6": 1.41, "Ta1–O11": 2.09, "C7–O11": 1.44, "Ta1–N12": 1.92}, "bader_charge_e": -0.82, "bader_charges_e": {"Ta1": 1.86, "C2": 0.53, "O6": -1.15, "C7": 0.46, "O11": -1.19, "N12": -1.46}, "work_function_eV": {"clean": 4.28, "with_it": 3.81}, "d_band_centre_of_the_bonded_atoms_when_clean_eV": 0.9, "largest_move_of_a_slab_atom_Å": 0.25, "wavenumbers_cm-1": "46 74 90 99 101 116 123 156 168 186 215 244 336 376 410 505 521 697 1000 1109 1125 1130 1138 1152 1412 1422 1422 1426 1434 1438 2879 2924 2943 2984 3002 3014", "poses_and_their_eV_above_it_on_the_structures_mesh": [["Ta to 1 N and 4 Ta; O to 1 Ta; N to 2 Ta", 0.0], ["Ta to 2 N and 4 Ta; O to 1 Ta; N to 2 Ta", 0.01], ["Ta to 2 N and 4 Ta; O to 1 Ta; N to 2 Ta", 0.35]], "structure_Å": "Ta1 0.00 0.00 1.29; C2 2.57 1.33 2.70; H3 3.37 0.69 2.30; H4 2.69 1.40 3.79; H5 2.65 2.34 2.26; O6 1.31 0.78 2.40; C7 -2.02 -2.19 2.35; H8 -1.97 -3.25 2.63; H9 -2.01 -1.56 3.25; H10 -2.94 -2.02 1.78; O11 -0.86 -1.89 1.55; N12 -1.36 1.29 0.87; Ta(s) 0.87 0.14 -1.31; Ta(s) -2.56 0.22 -0.74; Ta(s) -0.49 -2.40 -0.48; Ta(s) -0.53 2.64 -0.42; N(s) 1.26 -1.40 0.09"}, "run_times": ["a search for a fragment's poses with the learned potential PET-MAD (108 atoms): 994 s on 16 vCPUs (AMD EPYC).", "relaxations with a learned potential, and not DFT (108 atoms): 46 s on one shared H100.", "rev-vdW-DF2 relaxation of a slab, 6 runs (96 to 108 atoms): 72 to 1,799 s each on 16 vCPUs (AMD EPYC, Intel Xeon).", "rev-vdW-DF2 single point on a slab, with a search for lower electronic states, 4 runs (96 to 108 atoms): 88 to 1,505 s each on 16 vCPUs (AMD EPYC, Intel Xeon).", "r²SCAN+rVV10 single point on a slab, with a search for lower electronic states, 2 runs (96 to 108 atoms): 280 to 305 s each on 16 vCPUs (AMD EPYC).", "optB88-vdW single point on a slab, with a search for lower electronic states, 2 runs (96 to 108 atoms): 127 to 177 s each on 16 vCPUs (AMD EPYC, Intel Xeon).", "RPBE single point on a slab, with a search for lower electronic states, 2 runs (96 to 108 atoms): 103 to 411 s each on 16 vCPUs (Intel Xeon).", "rev-vdW-DF2 force constants of an adsorbate by finite differences in the DFT code, 2 runs (108 atoms): 1,039 to 3,400 s each on 16 vCPUs (AMD EPYC, Intel Xeon)."]}